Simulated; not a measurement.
{"formula": "HfP2", "space_group": "P4/nmm", "property": "orbital make-up of the electronic states", "method": {"name": "r²SCAN, with Löwdin's projections of the states", "program": "our DFT code", "known_error": "In our tests on 61 crystals, our DFT code and VASP agreed within 0.05 eV on a centre and 1 point on a share nine times in ten, but another choice of orbitals often changes a share by 10 to 60% of itself, and typically moves a centre by 0.1 eV, or by 0.3 for an early metal's d and 0.7 for a metal's p."}, "notes": ["Our DFT code projects the states on free atoms' orbitals, made orthogonal by Löwdin's method, and our own script averages over energy, so counts and shares are approximate.", "A shell's centre is the mean energy of the middle 80% of its filled states, over all its element's atoms, and its marks are the means around their 10% and 90% points. Its count includes its share of the bonds, so a formally empty shell has one too.", "Energies are from the Fermi level, and states are counted down to −17 eV. A shell may have gaps between its marks, so its centre is a mean and needn't be a level. Weight in a distant band can pull a mark far out, and the centre too.", "Densities of states are of both spins, and are converged to about 5%, except beside narrow peaks and in dips. Those at the Fermi level are averaged over about 0.1 eV, so beside a steep edge they take in its tail.", "The rest of the states lies in shells that aren't named, such as most elements' outer s, or in no orbital, as between the atoms. Most metals' empty p shells aren't projected on, so their neighbours' counts and shares take in part of that weight.", "These states are calculated without spin–orbit coupling, which would split Hf 5d."], "caution": "The crystal's structure or ground state is in some doubt; see the notes after the results.", "structure": {"origin_choice": 2, "cell": {"a": 3.541, "c": 7.87}, "sites": [["Hf", "2c", 0.25, 0.25, 0.2675], ["P", "2a", 0.75, 0.25, 0], ["P", "2c", 0.25, 0.25, 0.6154]], "relaxed_in": "r²SCAN", "starting_structure": "a calculated one from the Alexandria database"}, "values": {"filled_shells": {"Hf 5d": {"electrons_per_atom": 3.1, "centre_eV": -3.77, "lower_mark_eV": null, "upper_mark_eV": -1.1}, "P 3p": {"electrons_per_atom": 3.5, "centre_eV": -3.8, "lower_mark_eV": -8.2, "upper_mark_eV": -1.3}}, "states_at_the_fermi_level_per_eV_per_atom": 0.33, "mean_states_per_eV_per_atom_in_ranges_from_the_fermi_level": {"−1.5 to 0 eV": 0.31, "−0.3 to 0 eV": 0.31, "0 to 0.3 eV": 0.28, "0 to 1.5 eV": 0.21}, "shares_at_the_fermi_level_percent": {"P 3p": 58, "Hf 5d": 27, "the rest": 15}, "states_at_the_fermi_level_per_eV_per_atom_of_its_element": {"Hf 5d": 0.27, "P 3p": 0.29}}, "ground_state": {"method": "r²SCAN", "program": "our DFT code", "energy_above_hull_meV_per_atom": 39, "magnetic_order": "none"}, "notes_on_the_results": {"notes": ["Part of Hf 5d lies far down, among the s bands, which pull its lower mark down to −10.2 eV, so that isn't given as a value.", "Within 1.5 eV of the Fermi level the density of states, per eV and atom and averaged over about 0.1 eV, is highest (0.55) at the lower end of that range. Within 1.5 eV of the Fermi level it is lowest (0.16) at +1.20 eV.", "The remaining notes are on the crystal's structure and ground state.", "The crystal lies 39 meV per atom above another structure of this formula, one from Alexandria in space group I4/mcm.", "Another structure of this formula, one from the Materials Project in space group Pnma, lies 33 meV per atom below the crystal."]}, "run_times": {"this_property": ["Our DFT code, r²SCAN single point with density of states (6 atoms, 500 k-points, 3,249-point k-mesh for the density of states): 47 s on 4 vCPUs (Intel Xeon)."]}}